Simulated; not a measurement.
{"title": "Sn dissolved in TaSi₂", "series": ["Guests in TaSi₂, between the sites", "Guests in TaSi₂, on the Si site", "Guests in TaSi₂, on the Ta site", "Sn in silicides, between the sites", "Sn in silicides, on a metal's site", "Sn in silicides, on a non-metal's site"], "method": "Plane-wave PAW DFT in our DFT code, in a neutral periodic cell of the ideal crystal, of fixed size, at 0 K, with no zero-point energy or spin–orbit coupling. The learned potential PET-OMat-S 1.0 proposed starting structures, and gives none of the values. r²SCAN relaxed them with quicker settings: a 2×2×2 k-mesh, a smearing of 0.2 eV, coarser grids, larger cores for a host's late metals, and plane waves that fade out around 390 eV. r²SCAN's energies are single points at those structures, on a 5×5×5 mesh (interpolated from a coarser one) with that cutoff at 390 eV and a search for lower electronic and magnetic states, and are extrapolated from a smearing of 0.1 eV to none. PBEsol, RPBE and optB86b-vdW gave single points on the coarse mesh, with spin only where r²SCAN has moments and with those structures stretched to each one's own lattice, and take r²SCAN's correction for the mesh. Tantalum has 13 valence electrons.", "definitions": "A solution energy is that of putting one guest atom in the crystal, and is positive where that costs energy. The guest comes from white (β) Sn. A removed host atom goes to a reservoir at either of two limits. Each is where the host meets that pure element (body-centred cubic Ta; diamond-cubic Si) or, if that comes first, where the other element's vacancies cost nothing. Each method has its own limits, which are named as in r²SCAN. These are outer bounds, which ignore antisites, the host's other compounds and any that the guest would form. A relaxation volume is by how much the defect would swell the crystal at a fixed shape (which the bulk modulus also assumes), from the cell's pressure. The strain energy is roughly what that swelling would take off the solution energy, and hasn't been taken off. A route's highest saddle includes the making of any vacancy, and so is its activation energy in equilibrium, along its easiest direction. Routes and sites that aren't listed aren't compared, and may be lower.", "known_errors": "These solution energies haven't been checked against measurements. Interstitials' barriers in compounds haven't been checked against measurements. In compounds, activation energies were on average 51% off the measured ones, and 9 of 10 were too high. That misses our mark for the values. In tests, a final mesh 1.6 times as dense moved 9 solution energies by 0.03 eV on average (0.9% of their size, and 0.06 eV at most). Cells of twice the size moved 15 solution energies by 0.05 eV on average (1.4% of their size, and 0.19 eV at most). VASP in our DFT code's place moved 9 solution energies by 0.01 eV on average (0.3% of their size, and 0.03 eV at most).", "host": {"name": "TaSi₂", "structure": "CrSi₂ type", "space_group": "P6_222 (180)", "r²SCAN lattice constants, Å": [4.777, 4.777, 6.556], "r²SCAN bulk modulus, GPa": 196, "supercell": "162 sites, at least 13.11 Å from their images", "formation energy, eV per atom": {"r²SCAN": -0.46, "PBEsol": -0.58, "RPBE": -0.44, "optB86b-vdW": -0.45}, "r²SCAN mean Bader charges, e": {"Ta": 0.94, "Si": -0.47}, "r²SCAN chemical potentials, in eV from the pure elements'": {"Ta-rich": {"Ta": 0.0, "Si": -0.69}, "Si-rich": {"Ta": -1.38, "Si": 0.0}}}, "sites": {"on the Ta site": {"solution energy, eV": {"against pure Ta": {"r²SCAN": 5.82, "PBEsol": 5.34, "RPBE": 5.33, "optB86b-vdW": 5.33}, "Ta-rich": {"r²SCAN": 5.82, "PBEsol": 5.34, "RPBE": 5.33, "optB86b-vdW": 5.33}, "Si-rich": {"r²SCAN": 4.44, "PBEsol": 3.59, "RPBE": 3.99, "optB86b-vdW": 3.97}}, "agreement": "r²SCAN, PBEsol, RPBE and optB86b-vdW put its value against pure Ta from 5.33 to 5.82 eV, a spread of 8% of r²SCAN's value.", "in r²SCAN": {"guest's nearest atoms' distances, Å": {"Si": [2.7, 2.7, 2.7, 2.7, 2.85, 2.85, 2.85, 2.85, 2.97, 2.98], "Ta": [3.23, 3.23, 3.23, 3.24]}, "guest's Bader charge, e": 0.49, "guest's Bader volume, Å³": 16.6, "guest's moment, μB": 0.0, "relaxation volume, Å³": 8.6, "those distances in the perfect crystal, Å": {"Si": [2.6, 2.6, 2.6, 2.6, 2.72, 2.72, 2.72, 2.72, 2.83, 2.83], "Ta": [3.24, 3.24, 3.24, 3.24]}, "guest's distance from the site, Å": 0.01, "largest move of a host atom, Å": 0.15, "strain energy of the fixed cell, eV": 0.02, "atoms around the guest (x y z from it, Å)": "Si 1.25 -0.67 -2.29; Si -1.25 -0.67 2.30; Si 1.24 0.69 2.30; Si -1.25 0.68 -2.29; Si -2.49 -1.39 -0.04; Si 2.49 -1.39 0.05; Si 2.48 1.40 -0.04; Si -2.48 1.40 0.05; Si 0.00 -2.97 0.00; Si 0.00 2.98 0.00; Ta -1.17 -2.06 -2.19; Ta 1.17 -2.06 2.20; Ta 1.17 2.07 -2.19; Ta -1.17 2.07 2.20"}}, "on the Si site": {"solution energy, eV": {"against pure Si": {"r²SCAN": 1.72, "PBEsol": 1.8, "RPBE": 1.77, "optB86b-vdW": 1.68}, "Ta-rich": {"r²SCAN": 1.03, "PBEsol": 0.93, "RPBE": 1.1, "optB86b-vdW": 1.0}, "Si-rich": {"r²SCAN": 1.72, "PBEsol": 1.8, "RPBE": 1.77, "optB86b-vdW": 1.68}}, "agreement": "r²SCAN, PBEsol, RPBE and optB86b-vdW put its value against pure Si from 1.68 to 1.80 eV, a spread of 7% of r²SCAN's value.", "in r²SCAN": {"guest's nearest atoms' distances, Å": {"Si": [2.66, 2.66, 2.75, 2.86, 2.86, 3.18, 3.18, 3.3, 3.3], "Ta": [2.7, 2.7, 2.81, 2.81, 2.86]}, "guest's Bader charge, e": -0.14, "guest's Bader volume, Å³": 17.1, "guest's moment, μB": 0.0, "relaxation volume, Å³": 9.4, "those distances in the perfect crystal, Å": {"Si": [2.55, 2.55, 2.62, 2.83, 2.83, 3.15, 3.15], "Ta": [2.6, 2.6, 2.72, 2.72, 2.83]}, "guest's distance from the site, Å": 0.04, "largest move of a host atom, Å": 0.11, "strain energy of the fixed cell, eV": 0.02, "atoms around the guest (x y z from it, Å)": "Si -1.24 0.66 2.26; Si -0.05 -1.41 -2.26; Ta 0.01 1.45 -2.28; Ta 1.26 -0.71 2.28; Si -2.39 -1.38 0.00; Ta -2.43 1.41 0.01; Ta 0.01 -2.81 -0.01; Si 2.52 -1.34 0.03; Si 0.10 2.85 -0.03; Ta 2.48 1.43 0.00; Si -2.31 -0.02 -2.18; Si -1.17 -1.99 2.18; Si 2.47 -0.01 -2.18; Si 1.22 2.15 2.19"}}, "added, as an interstitial": {"solution energy, eV": {"r²SCAN": 5.63, "PBEsol": 5.58, "RPBE": 5.54, "optB86b-vdW": 5.46}, "agreement": "r²SCAN, PBEsol, RPBE and optB86b-vdW put it from 5.46 to 5.63 eV, a spread of 3% of r²SCAN's value.", "in r²SCAN": {"form": "The guest is on a site of Si, 0.1 Å from its centre. Empty or shared site: Si (2.7 Å from the guest). An atom of Si (3.0 Å from the guest) lies off the sites, 2.24 Å from an atom of Si. An atom of Si (3.7 Å from the guest) lies off the sites, 2.22 Å from an atom of Si.", "guest's nearest atoms' distances, Å": {"Si": [2.66, 2.69, 2.79, 2.88, 2.97, 3.21, 3.21, 3.31, 3.35], "Ta": [2.71, 2.72, 2.83, 2.85, 2.87]}, "guest's moment, μB": 0.0, "relaxation volume, Å³": 27.0, "atoms around the guest (x y z from it, Å)": "Si 0.10 1.41 -2.26; Si 1.29 -0.67 2.27; Ta -1.18 0.69 2.34; Ta 0.09 -1.50 -2.26; Si 2.43 1.36 0.02; Ta 0.09 2.83 0.02; Ta 2.47 -1.42 0.03; Ta -2.44 -1.50 0.04; Si -0.04 -2.88 0.00; Si -2.23 1.91 0.38; Si 2.36 0.00 -2.16; Si 1.24 1.97 2.21; Si -1.16 -2.18 2.21; Si -2.21 -0.49 -2.47", "strain energy of the fixed cell, eV": 0.19}}}, "compared": {"Ta-rich": {"lowest of these sites": {"r²SCAN": "Si site", "PBEsol": "Si site", "RPBE": "Si site", "optB86b-vdW": "Si site"}, "each route's highest saddle over the guest on its lowest site, eV": {"as an interstitial": {"r²SCAN": 6.96, "PBEsol": 6.92, "RPBE": 6.63, "optB86b-vdW": 6.67}, "by Si vacancies": {"r²SCAN": 1.92, "PBEsol": 2.03, "RPBE": 1.68, "optB86b-vdW": 1.8}}, "lowest of these routes": {"r²SCAN": "by Si vacancies", "PBEsol": "by Si vacancies", "RPBE": "by Si vacancies", "optB86b-vdW": "by Si vacancies"}}, "Si-rich": {"lowest of these sites": {"r²SCAN": "Si site", "PBEsol": "Si site", "RPBE": "Si site", "optB86b-vdW": "Si site"}, "each route's highest saddle over the guest on its lowest site, eV": {"as an interstitial": {"r²SCAN": 6.28, "PBEsol": 6.04, "RPBE": 5.96, "optB86b-vdW": 5.99}, "by Si vacancies": {"r²SCAN": 2.61, "PBEsol": 2.9, "RPBE": 2.35, "optB86b-vdW": 2.48}}, "lowest of these routes": {"r²SCAN": "by Si vacancies", "PBEsol": "by Si vacancies", "RPBE": "by Si vacancies", "optB86b-vdW": "by Si vacancies"}}}, "run_times": ["r²SCAN relaxation of the perfect supercell, in our DFT code (162 atoms): 145 s on 16 vCPUs (AMD EPYC).", "r²SCAN single points at the full cutoff, on the fine mesh with a search for lower electronic states, and on the coarse mesh, in our DFT code, 3 runs (162 atoms): 324 to 557 s each on 32 vCPUs (AMD EPYC).", "single points in PBEsol, RPBE, optB86b-vdW, in our DFT code, 3 runs (162 atoms): 196 to 285 s each on 8 vCPUs (AMD EPYC).", "relaxations of a reference crystal or molecule in each functional, in our DFT code, 8 runs (1 to 9 atoms): 5 to 49 s each on 8 vCPUs (AMD EPYC).", "a search for single sites' forms with the learned potential PET-OMat-S 1.0, which only proposes structures, 2 runs (162 atoms): 81 to 86 s each on 4 vCPUs (AMD EPYC).", "r²SCAN relaxations of one site, in our DFT code, 2 runs (162 atoms): 101 to 104 s each on 8 vCPUs (AMD EPYC, Intel Xeon).", "a search for forms and paths with the learned potential PET-OMat-S 1.0, which only proposes structures, 2 runs (163 atoms): 1,479 to 2,130 s each on 8 vCPUs (AMD EPYC, Intel Xeon).", "a stretch of the search for the lowest path, which is many r²SCAN relaxations and elastic bands, in our DFT code, 15 runs (163 atoms): 1,454 to 8,573 s each on 16 vCPUs (AMD EPYC, Intel Xeon).", "a stretch of the search for the lowest path, which is many r²SCAN relaxations and elastic bands, in our DFT code (163 atoms): 305 s on one H100.", "r²SCAN single points at the full cutoff, on the fine mesh with a search for lower electronic states, and on the coarse mesh, in our DFT code, 3 runs (163 atoms): 32 to 36 s each on one H100.", "single points in PBEsol, RPBE, optB86b-vdW, in our DFT code (163 atoms): 22 s on one H100."]}